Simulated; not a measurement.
{"formula": "Hg2PaBr5", "space_group": "I4/mmm", "property": "relaxed structure and formation energy", "method": {"name": "r²SCAN+rVV10", "program": "dft", "known_error": "On compounds of Pa to Cm in our tests, with or without rVV10, it missed over 50 measured formation enthalpies by 0.07 to 0.08 eV per atom and 147 volumes by 2.2% on average. Its competing phases and elements may have used any of our builds. Put on one zero, their energies agreed within 0.13 meV per atom in nine of ten, but about one magnetic run in fifty ended in another state."}, "notes": ["The values with spin–orbit coupling rest on a further run, with no atom moved and the spins started along c. All the others leave it out. With Pa to Cm we haven't tested the coupling's effect on the formation energy against measurement, and it can differ much between functionals and between programs.", "The hull is built from a list of measured and predicted phases of these elements, in the same method. Most of those were relaxed by a learned potential and then loosely by DFT, which in a few left the potential's cell as it was.", "In our tests the cohesive energies of Th to Cm missed by up to 1 eV per atom.", "A label such as Br1 counts that element's sites, in the structure's order.", "Our list of phases has no other structure of this formula, so none was compared.", "Few compounds of Pa have been made, so a missing competing phase is likelier than usual.", "A partly filled 5f shell has several states in r²SCAN, and a calculation can end in one that is up to 0.1 eV per atom above the lowest, with another gap and another ranking of the magnetic orders.", "The moments on protactinium are the spins alone, without the orbital moment, which opposes the spin and is usually as large or larger. The real moments on protactinium, and their order, may be quite different, or they may vanish.", "Protactinium has no stable isotope, so this crystal is radioactive.", "r²SCAN+rVV10 can give a metal moments that are too large, or that the real one lacks, and can choose the wrong order."], "caution": "Some of these results are doubtful; see the notes after them.", "structure": {"cell": {"a": 10.131, "c": 5.717}, "sites": [["Hg", "4d", 0, 0.5, 0.25], ["Pa", "2a", 0, 0, 0], ["Br", "2b", 0, 0, 0.5], ["Br", "8h", 0.1872, 0.1872, 0]], "relaxed_in": "r²SCAN+rVV10", "before_relaxation": {"source": "a calculated one from the Alexandria database", "space_group": "I4/mmm", "cell": {"a": 11.163, "c": 5.756}, "sites": [["Hg", "4d", 0, 0.5, 0.25], ["Pa", "2a", 0, 0, 0], ["Br", "2b", 0, 0, 0.5], ["Br", "8h", 0.1702, 0.1702, 0]]}}, "values": {"formation_energy_eV_per_atom": -1.084, "energy_above_hull_meV_per_atom": 94, "cohesive_energy_eV_per_atom": 3.05, "band_gap_eV": 0.0, "states_at_fermi_level_per_eV_per_atom": 0.62, "unenhanced_sommerfeld_coefficient_mJ_per_K2_per_mol_of_atoms": 1.46, "density_g_per_cm3": 5.84, "volume_Å3_per_atom": 36.67, "magnetic_order": "antiferromagnetic", "kind_of_order_is_decided_in_this_method": false, "net_moment_μB_per_formula_unit": 0.0, "formation_energy_with_spin_orbit_eV_per_atom": -1.079, "band_gap_with_spin_orbit_eV": 0.0, "states_at_fermi_level_with_spin_orbit_per_eV_per_atom": 0.63, "dimensions_of_bonding": 1, "is_polar": false, "nearest_neighbours_Å": {"Pa–Br": 2.68, "Hg–Hg": 2.86}, "neighbours": {"Hg": "2 Hg at 2.86 Å (180° apart)", "Pa": "6 Br (4 at 2.68 and 2 at 2.86 Å) [PaBr₆ octahedron]", "Br1": "2 Pa at 2.86 Å (180° apart)", "Br2": "1 Pa at 2.68 Å"}, "lowest_mixture_of_other_formulas": [{"formula": "PaBr4", "space_group": "I4_1/a", "share_of_atoms": 0.625, "formation_energy_eV_per_atom": -1.688, "structure_is_by_analogy": true}, {"formula": "HgBr", "space_group": "I4/mmm", "share_of_atoms": 0.25, "formation_energy_eV_per_atom": -0.492, "structure_is_from": "the Materials Project"}, {"formula": "Hg", "share_of_atoms": 0.125}], "energy_above_that_mixture_meV_per_atom": 94}, "notes_on_the_results": {"notes": ["DFT reaches this structure both by itself and after a learned potential has taken the relaxation's first steps. No distortion of lower symmetry was looked for, except any that an order of spins or orbitals brings, so the crystal may be unstable against one.", "The states at the Fermi level are averaged over about 0.1 eV. Its bands overlap so little that this average may be what gives it most of them, so they and the Sommerfeld coefficient are only rough.", "Through its 6 Br, Pa shares corners with 2 Pa (Pa–Br–Pa 180°). That count leaves out Hg.", "The strongest bonds, judged by their lengths, form chains, and the shortest contact between those is Br–Br at 3.38 Å.", "The formation energy is relative to solid Hg, tetragonal Pa and solid Br₂.", "The PaBr₄ in the mixture lies 4 meV per atom below a measured form, which is in space group I4_1/amd (COD 1527192).", "The magnetic order is undecided, since the lowest states are too close to rank with confidence.", "Any gap is under 0.05 eV, as the valence and conduction bands touch or nearly do. r²SCAN puts the filled 5f levels of protactinium too high and the empty ones too low, which can close a gap. Such salts are usually insulators, so the real crystal may well have a gap.", "Spin–orbit coupling takes its largest spin moment from 0.44 to 0.29 μB."]}, "run_times": {"relaxation_and_ground_state": ["The learned potential PET-MAD, first guess at the structure, which DFT may not use (8 atoms): 15 s on 4 vCPUs (AMD EPYC).", "r²SCAN+rVV10 single point, 7 runs: from 11 s (8 atoms, 81 k-points, light settings) to 25 s (16 atoms, 24 k-points, spin-polarised, light settings) on 4 vCPUs (Intel Xeon), summing to 1.9 min.", "r²SCAN+rVV10 single point, 4 runs (16 atoms, spin-polarised, light settings): from 11 s to 18 s (both of those: 48 k-points) on 16 vCPUs (Intel Xeon), summing to 59 s.", "r²SCAN+rVV10 relaxation, 5 runs (8 atoms, spin-polarised): from 33 s (48 k-points, 4 steps) to 2.9 min (160 k-points, 7 steps) on 16 vCPUs, summing to 6.8 min.", "r²SCAN+rVV10 single point, 8 runs (8 atoms, spin-polarised): from 31 s (45 k-points, light settings) to 59 s (24 k-points) on 4 vCPUs (Intel Xeon), summing to 5.8 min.", "r²SCAN+rVV10 single point (16 atoms, 48 k-points, spin-polarised, light settings): 39 s on 16 vCPUs (Intel Xeon).", "r²SCAN+rVV10 relaxation (16 atoms, 180 k-points, spin-polarised, 2 steps): 56 s on 16 vCPUs (Intel Xeon).", "r²SCAN+rVV10 single point with band energies (16 atoms, 180 k-points, bands at 136 k-points, spin-polarised): 2.4 min on 16 vCPUs (Intel Xeon).", "r²SCAN+rVV10 single point with density of states (16 atoms, 32 k-points, 256-point k-mesh for the density of states, spin-polarised): 39 s on 16 vCPUs (Intel Xeon).", "r²SCAN+rVV10+SOC single point with density of states (16 atoms, 32 k-points, 256-point k-mesh for the density of states): 10 min on 16 vCPUs (Intel Xeon).", "Together these used 6.6 vCPU-hours."]}}